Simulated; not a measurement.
{"material": "amorphous SiO₂/largely crystalline HfO₂ with an oxide layer of 50% La and 50% Ra", "family": "dipole layers between amorphous silica and largely crystalline hafnia", "design": {"dopant": "La", "codopant": "Ra", "share": 50}, "added_cations_1e14_per_cm2": {"La": 3.63, "Ra": 3.63}, "method": "Learned potentials made this structure. NEP89 quenched the two films, and PET-MAD relaxed them, and then, with every mass set to 25 u, melted the middle of the stack at 5000 K, held it at 3200 K for 4.5 ps, cooled it to 1400 K in 9 ps and then to 100 K, and relaxed it. r²SCAN at 500 eV (PAW, Γ point, dipole correction) then relaxed it for up to 12 steps, towards 0.12 eV/Å. Atoms tagged 0 stayed where the potentials put them, and those tagged 2 moved as one body. The undoped stacks' and crystalline oxides' values were calculated beforehand in the DFT code, with the same PAW files. A threshold shift is the vacuum step of a blank, which is the same stack with a layer of HfO₂, less this stack's.", "check_against_measurements": "This method missed its check: for six elements, differences between mean shifts were 0.32 V off, where 0.25 was allowed and predicting no change gives 0.44. That supports a large change's direction, and not its size. The other quantities are unchecked. No measured shift was compared for Ra.", "limits": "There is no silicon channel, gate metal or fixed charge, and the layer was put at the interface by hand. The potentials have no explicit long-range electrostatics. PET-MAD's energies favour large dipoles more than r²SCAN's do, so it probably exaggerates differences between layers. The slab's free faces can set its gap. The melt's height is fixed by an assumed volume for each oxide, which the added thickness mostly repeats.", "note": "This is one small glass. Its step scatters from glass to glass by 0.6 to 1.2 V, depending on the layer, so only the mean of many is a prediction. A state's shares are as the DFT code divides it among the atoms, and another division would give other shares.", "zero_of_the_shifts": "The blank only adds HfO₂ to HfO₂, which should shift nothing, yet its vacuum step lies 0.26 ± 0.05 V from that of the stack with no layer, for an unknown cause. So the zero of these shifts is unsure by about that much, and those from the blank were mostly more negative than the measured ones.", "threshold_shift_of_all_cells_V": {"mean": -1.103, "standard_error": 0.084, "cells": 127, "mean_from_the_stack_with_no_layer": -0.842}, "r2SCAN": {"vacuum_step_hafnia_less_silica_eV": -0.357, "slab_gap_eV": 3.962, "highest_filled_state_shares": {"Si": 0.03, "O": 0.94, "Hf": 0.0, "La": 0.0, "Ra": 0.03}, "lowest_empty_state_shares": {"Si": 0.12, "O": 0.61, "Hf": 0.04, "La": 0.17, "Ra": 0.05}, "threshold_shift_V": -1.56, "largest_force_left_eV_per_angstrom": 0.1, "dopants": {"La": {"effective_coordination_number": 4.74, "oxygen_bond_angstrom": 2.387, "share_of_its_oxygens_on_Si": 0.37, "share_of_its_oxygens_on_Hf": 0.68}, "Ra": {"effective_coordination_number": 5.59, "oxygen_bond_angstrom": 2.776, "share_of_its_oxygens_on_Si": 0.36, "share_of_its_oxygens_on_Hf": 0.59}}, "Si_O_Si_bridges": 44, "oxygens_on_one_Si": 8, "O_O_bonds": 0}, "structure_from_the_learned_potentials": {"cell_angstrom": [10.5, 10.5, 30.0], "elements": "Si Si O O Si O Si O O O O O Si O O O Si O O O O Si O O Si O O O O O Si O O O O O O Si O O Si O O O Si O O O O O O Si O Si O O O Si O Si Si O Si Si Si Si Si O Si O Si O O O O Hf O Hf O O Hf O O Hf Hf Hf O Hf Hf O Hf O O O O O O O O Hf Hf O O O Hf Hf O Hf O O O O O Hf O O Hf Hf O O O Hf O O O O O Hf O O O Hf Hf O O O O Hf Hf Hf O O O O O La O Ra O La O O O Ra O O O Ra O La Ra La", "tags": "111011001010100101001111001110011000111011100111001000000111101000000110222122221111121121111222212122212212221121122211112111211122212211212121111111111111111111", "positions_angstrom": [[8.818, 6.655, 13.541], [9.546, 4.278, 11.771], [9.538, 7.49, 10.234], [8.092, 8.083, 7.943], [0.137, 2.682, 9.307], [9.791, 7.043, 14.736], [3.524, 4.917, 7.968], [3.116, 3.634, 7.024], [2.034, 9.458, 10.544], [4.098, 6.416, 5.476], [3.972, 3.224, 11.492], [0.769, 2.7, 6.047], [1.626, 9.787, 12.145], [2.774, 8.664, 6.446], [2.64, 6.227, 7.609], [7.719, 1.632, 9.82], [5.498, 5.743, 6.109], [0.006, 3.895, 10.485], [1.29, 6.825, 5.521], [4.812, 10.078, 6.04], [4.47, 8.341, 10.513], [4.32, 4.548, 10.633], [9.798, 5.726, 12.493], [4.075, 0.331, 11.044], [6.309, 0.128, 6.235], [5.06, 5.32, 7.615], [8.408, 7.926, 12.591], [4.264, 5.83, 11.646], [3.213, 4.661, 9.509], [6.863, 2.955, 7.678], [2.055, 2.389, 7.004], [5.252, 1.98, 9.6], [5.242, 7.67, 13.099], [10.346, 6.828, 7.862], [1.585, 2.335, 8.562], [8.13, 5.674, 8.956], [7.304, 2.908, 14.3], [8.757, 0.913, 10.801], [5.581, 1.69, 12.529], [6.619, 6.899, 6.053], [8.591, 2.154, 13.686], [10.186, 1.383, 10.173], [6.573, 6.762, 10.87], [3.594, 10.123, 8.476], [2.75, 7.057, 6.216], [7.992, 4.431, 11.282], [5.82, 4.492, 10.041], [8.619, 9.815, 10.707], [6.418, 1.572, 5.475], [9.166, 7.465, 5.621], [8.385, 1.279, 12.319], [3.431, 10.082, 6.869], [10.021, 4.987, 6.11], [7.791, 7.989, 6.335], [2.642, 0.963, 6.505], [6.151, 4.342, 5.501], [6.517, 0.387, 7.82], [5.167, 7.266, 11.549], [0.203, 8.938, 12.18], [3.544, 9.644, 10.038], [4.789, 1.793, 11.152], [9.66, 3.036, 8.031], [7.165, 5.374, 10.235], [9.029, 7.041, 8.782], [10.364, 6.546, 6.251], [6.956, 3.012, 6.045], [6.589, 1.735, 8.705], [8.534, 3.008, 5.648], [9.867, 3.431, 6.456], [9.25, 1.267, 14.843], [9.327, 8.566, 11.431], [7.341, 9.453, 5.782], [6.147, 7.345, 24.518], [8.539, 9.094, 22.511], [3.339, 0.344, 24.466], [5.681, 0.228, 19.182], [5.818, 2.095, 22.707], [9.956, 0.341, 22.996], [6.146, 0.346, 24.519], [3.289, 9.096, 22.509], [6.203, 7.305, 15.229], [1.766, 4.569, 17.491], [0.732, 0.094, 16.808], [3.376, 2.296, 20.344], [0.664, 3.738, 18.983], [7.29, 9.094, 24.096], [9.667, 2.17, 18.683], [8.582, 2.13, 20.446], [4.705, 7.345, 22.992], [6.748, 8.836, 19.437], [3.15, 8.812, 20.402], [1.72, 1.892, 19.176], [7.408, 6.006, 14.036], [5.818, 5.594, 22.706], [3.289, 2.096, 22.509], [0.897, 0.342, 24.522], [3.289, 5.598, 22.51], [4.665, 1.983, 18.862], [8.587, 3.846, 24.47], [8.464, 5.413, 20.336], [2.042, 5.592, 24.097], [6.146, 3.846, 24.52], [0.567, 9.094, 22.709], [4.292, 5.772, 18.453], [7.292, 5.594, 24.097], [2.042, 2.093, 24.097], [2.095, 4.101, 20.306], [7.291, 2.094, 24.097], [0.897, 3.843, 24.525], [3.337, 3.845, 24.465], [9.284, 9.524, 18.512], [4.612, 7.342, 20.821], [8.538, 2.096, 22.512], [5.756, 7.399, 18.397], [2.116, 7.124, 20.14], [3.338, 7.345, 24.468], [9.954, 7.342, 22.997], [4.706, 3.846, 22.992], [4.2, 0.318, 20.818], [9.878, 3.783, 20.89], [6.978, 6.068, 19.21], [3.436, 5.64, 20.346], [0.566, 5.593, 22.71], [7.233, 0.608, 20.404], [4.621, 7.571, 16.489], [9.259, 7.361, 20.717], [0.566, 2.093, 22.712], [8.474, 9.211, 20.352], [4.531, 3.882, 20.894], [4.374, 9.1, 18.715], [0.898, 7.343, 24.522], [2.043, 9.092, 24.096], [9.954, 3.842, 22.998], [7.234, 7.562, 16.911], [8.588, 7.345, 24.471], [8.588, 0.343, 24.469], [9.839, 0.314, 20.8], [3.322, 5.607, 16.523], [4.706, 0.346, 22.994], [0.358, 0.39, 18.718], [5.817, 9.096, 22.706], [9.617, 5.072, 18.706], [8.538, 5.597, 22.512], [5.446, 5.284, 15.766], [6.547, 9.258, 14.887], [5.516, 4.125, 13.798], [1.535, 0.788, 12.623], [10.162, 7.088, 17.331], [9.686, 3.272, 13.045], [8.158, 10.169, 16.302], [2.679, 8.946, 13.064], [6.644, 0.693, 17.5], [3.575, 0.336, 15.356], [1.454, 1.992, 14.868], [3.17, 4.542, 14.804], [7.38, 3.635, 20.142], [1.8, 9.605, 19.163], [1.792, 6.514, 13.435], [2.085, 7.091, 16.067], [2.838, 9.33, 16.818], [6.49, 3.647, 17.709], [4.752, 10.147, 13.608]]}, "structure_after_r2SCAN": {"cell_angstrom": [10.5, 10.5, 30.0], "elements": "Si Si O O Si O Si O O O O O Si O O O Si O O O O Si O O Si O O O O O Si O O O O O O Si O O Si O O O Si O O O O O O Si O Si O O O Si O Si Si O Si Si Si Si Si O Si O Si O O O O Hf O Hf O O Hf O O Hf Hf Hf O Hf Hf O Hf O O O O O O O O Hf Hf O O O Hf Hf O Hf O O O O O Hf O O Hf Hf O O O Hf O O O O O Hf O O O Hf Hf O O O O Hf Hf Hf O O O O O La O Ra O La O O O Ra O O O Ra O La Ra La", "tags": "111011001010100101001111001110011000111011100111001000000111101000000110222122221111121121111222212122212212221121122211112111211122212211212121111111111111111111", "positions_angstrom": [[9.145, 6.624, 13.426], [9.697, 4.272, 11.735], [9.622, 7.517, 10.182], [8.092, 8.083, 7.943], [0.151, 2.666, 9.289], [10.1, 7.066, 14.61], [3.524, 4.917, 7.968], [3.116, 3.634, 7.024], [2.151, 9.399, 10.524], [4.098, 6.416, 5.476], [3.968, 3.17, 11.434], [0.769, 2.7, 6.047], [1.789, 9.816, 12.119], [2.774, 8.664, 6.446], [2.64, 6.227, 7.609], [7.672, 1.603, 9.864], [5.498, 5.743, 6.109], [0.095, 3.875, 10.419], [1.29, 6.825, 5.521], [4.812, 10.078, 6.04], [4.598, 8.298, 10.436], [4.367, 4.506, 10.626], [10.087, 5.726, 12.347], [4.237, 0.274, 10.997], [6.309, 0.128, 6.235], [5.06, 5.32, 7.615], [8.605, 7.897, 12.547], [4.318, 5.831, 11.568], [3.258, 4.649, 9.502], [6.863, 2.955, 7.678], [2.055, 2.389, 7.004], [5.202, 2.003, 9.495], [5.411, 7.612, 13.031], [10.346, 6.828, 7.862], [1.585, 2.335, 8.562], [8.13, 5.674, 8.956], [7.581, 2.739, 14.335], [8.786, 0.882, 10.776], [5.775, 1.736, 12.344], [6.619, 6.899, 6.053], [8.889, 2.089, 13.667], [10.179, 1.351, 10.091], [6.672, 6.723, 10.845], [3.594, 10.123, 8.476], [2.75, 7.057, 6.216], [8.123, 4.415, 11.283], [5.896, 4.424, 10.094], [8.659, 9.787, 10.675], [6.418, 1.572, 5.475], [9.166, 7.465, 5.621], [8.556, 1.223, 12.318], [3.431, 10.082, 6.869], [10.021, 4.987, 6.11], [7.791, 7.989, 6.335], [2.642, 0.963, 6.505], [6.151, 4.342, 5.501], [6.517, 0.387, 7.82], [5.261, 7.223, 11.492], [0.335, 8.996, 12.138], [3.645, 9.599, 10.023], [4.825, 1.786, 11.071], [9.66, 3.036, 8.031], [7.238, 5.321, 10.258], [9.029, 7.041, 8.782], [10.364, 6.546, 6.251], [6.956, 3.012, 6.045], [6.589, 1.735, 8.705], [8.534, 3.008, 5.648], [9.867, 3.431, 6.456], [9.681, 1.215, 14.74], [9.472, 8.591, 11.39], [7.341, 9.453, 5.782], [6.896, 7.019, 24.196], [9.288, 8.768, 22.189], [4.088, 0.018, 24.144], [6.389, -0.092, 18.885], [6.567, 1.769, 22.385], [10.705, 0.015, 22.674], [6.895, 0.02, 24.196], [4.039, 8.77, 22.187], [6.627, 7.193, 15.03], [2.393, 4.213, 17.192], [1.276, -0.221, 16.53], [4.088, 1.978, 20.021], [1.324, 3.396, 18.711], [8.04, 8.768, 23.774], [10.341, 1.852, 18.38], [9.25, 1.812, 20.13], [5.454, 7.019, 22.67], [7.386, 8.503, 19.22], [3.842, 8.505, 20.086], [2.402, 1.554, 18.895], [7.776, 5.871, 13.844], [6.567, 5.268, 22.384], [4.038, 1.77, 22.187], [1.646, 0.016, 24.2], [4.038, 5.272, 22.187], [5.342, 1.643, 18.547], [9.336, 3.52, 24.148], [9.133, 5.078, 20.002], [2.792, 5.266, 23.774], [6.896, 3.52, 24.198], [1.316, 8.768, 22.386], [4.899, 5.469, 18.176], [8.041, 5.268, 23.775], [2.791, 1.767, 23.774], [2.79, 3.776, 19.997], [8.04, 1.768, 23.775], [1.646, 3.517, 24.202], [4.087, 3.519, 24.143], [9.916, 9.227, 18.241], [5.326, 7.022, 20.478], [9.288, 1.77, 22.19], [6.378, 7.071, 18.173], [2.804, 6.818, 19.899], [4.088, 7.019, 24.146], [10.704, 7.016, 22.675], [5.455, 3.52, 22.67], [4.921, 0.006, 20.527], [10.591, 3.438, 20.586], [7.665, 5.752, 18.876], [4.109, 5.309, 20.05], [1.316, 5.267, 22.388], [7.922, 0.276, 20.152], [5.101, 7.335, 16.294], [9.942, 7.038, 20.367], [1.315, 1.767, 22.39], [9.131, 8.89, 20.059], [5.233, 3.563, 20.581], [5.034, 8.832, 18.418], [1.648, 7.017, 24.199], [2.793, 8.766, 23.774], [10.704, 3.516, 22.675], [7.75, 7.381, 16.64], [9.337, 7.019, 24.149], [9.337, 0.017, 24.147], [10.548, -0.011, 20.497], [3.86, 5.385, 16.274], [5.455, 0.02, 22.672], [1.003, 0.072, 18.458], [6.566, 8.77, 22.384], [10.294, 4.725, 18.418], [9.288, 5.271, 22.19], [5.914, 5.085, 15.578], [6.966, 9.139, 14.694], [5.85, 4.024, 13.613], [1.698, 0.845, 12.466], [10.809, 6.876, 17.235], [9.867, 3.27, 12.99], [8.851, 9.838, 15.981], [2.87, 9.021, 13.041], [7.438, 0.41, 17.285], [4.103, 0.294, 15.188], [1.901, 1.935, 14.804], [3.636, 4.433, 14.503], [8.072, 3.309, 19.841], [2.453, 9.274, 18.857], [2.085, 6.54, 13.332], [2.6, 6.876, 15.892], [3.408, 9.115, 16.533], [7.143, 3.282, 17.324], [5.197, 10.117, 13.466]]}, "run_times": ["melt and quench of 2 cells with the learned potential PET-MAD, 64 runs (162 atoms): 2,928 to 5,736 s each on 4 vCPUs (AMD EPYC, Intel Xeon).", "r²SCAN relaxation, 128 runs (162 atoms): 255 to 2,929 s each on 16 vCPUs (AMD EPYC, Intel Xeon).", "HSE06 single point, 4 runs (162 atoms): 498 to 577 s each on 16 vCPUs (AMD EPYC)."]}